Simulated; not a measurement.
{"film": "IrSi", "face": "IrSi(011)", "precursor": "IrF6", "co_reactants": ["SiHCl3", "H2"], "about": "A calculated cycle of thermal atomic layer deposition (ALD), in growth on one face of the film itself, so it says nothing of nucleation on another material. Its values are calculated, and use a measurement only where they say so. The precursor and the process may never have been tried, and volatility wasn't calculated. * marks an adsorbed species, (g) a gas and (s) a solid. Formulas show which atoms are joined, and no multiple bonds.", "caveat": "In rev-vdW-DF2's tests of this slab with Cl, CO and an adatom, a finer k-mesh than the energies' moved an energy of adsorption by up to 0.03 eV (1.6%), and more held layers by 0.07 eV (4.1%), where the percentages are of those energies' mean size.", "series": ["Thermal ALD on IrSi(011) with SiHCl3 and then H2, in which the metal's precursor changes", "Thermal ALD on IrSi(011) from IrF6, in which the co-reactant changes", "Thermal ALD from IrF6 and SiHCl3 and then H2, in which the film or its face changes"], "conditions": "IrF6 at 10 Pa for 2 s, then SiHCl3 at 100 Pa for 10 s, then H2 at 100 Pa for 10 s, each followed by 5 s in vacuum.", "method": {"slab": "The slab was cut from the crystal at rev-vdW-DF2's lattice (a = 5.556, b = 3.295, c = 6.265 Å), and is 7.4 Å thick, with its lowest 50% of atoms held and Si outermost. In rev-vdW-DF2 it had the lowest surface energy, by only 1 to 3%, of 38 endings of 9 low-index faces that aren't polar, each in its smallest cell, at chemical potentials midway between those of the film's equilibria with its two neighbouring solids.", "dft": "Plane-wave PAW DFT in our DFT code. Each adsorbed fragment and each step was calculated alone on a slab about 11 to 14 Å wide. Learned potentials proposed poses and paths, and rev-vdW-DF2 gave the structures and the adsorbates' harmonic vibrations. r²SCAN+rVV10, optB88-vdW and RPBE are single points on those. optB88-vdW is close kin to rev-vdW-DF2, so their agreement shows little. RPBE has no dispersion, and can leave a molecule unbound on those structures, which acts as a false barrier to its landing, so its kinetics means little for bulky precursors.", "network": "The steps were listed by rule: the loss of each ligand, the scissions of small fragments, chosen transfers of H and of ligands, and the ways to volatile products. A step outside that list may be faster. A metal complex or silane that any of our cycles doses is taken only in the pose in which it lands, even where a step makes it on the face. Some have a form that is lower by 0.2 to about 2 eV, so such a step can be far too slow.", "rates": "Harmonic transition-state theory, on the adsorbates' own modes less a saddle's lowest, with those under 50 cm⁻¹ raised to that, and ideal gases with their full entropy. There's no tunnelling, and equivalent paths count once. Diffusion and a molecule's landing in its adsorbed state are assumed to have no barrier. An atom joins or leaves a solid, with no barrier, as a bare adatom. On a flat face a lone one usually lies well above the solid, so the last ligand may leave more easily at a real step or island. A metal atom can also do so with one of the face's O, as at a kink, and in a further run with one halogen. Either can give etching, which may or may not be real. Where DFT's layers of a compound film's own elements, or of Al or Zn, gather into islands, atoms also pass straight between those and the solids, which can speed etching as well as growth, though a step's values are a lone adatom's. Other atoms first have to leave theirs.", "simulation": "Our own mean-field rate equations, with 15 sites a nm² and nothing fitted to measurements, ran from the clean face for up to 100 cycles. Residues can go on building up for thousands, so even a growth that isn't marked as still changing may later fall, or stop. By-products never return, one with a metal, Si or B but no C or H leaves no faster than its vapour pressure in that functional allows (where it isn't also a reactant, and the calculated solids and 100 Pa of O2 can make it up; RPBE's is often many powers of ten above the others', and can give false etching), and the face keeps its structure. In a cycle, residues stay on top and block the face, and a solid that their chemical potentials favour is only noted. The precursor was also run by itself, on the steps that all its cycles on this face share, and once more with its metal's carbides, nitrides, oxides and phosphides free to grow and one atomic layer of the film within reach. Any carbon of its own can also become graphite, with no barrier, in a third such run, and in no other. In those three its own O, and its N except on a nitride, are crowded as its other fragments are. No other solid has a surface of its own, so the model can miss the growth of an oxide that ends a real window. The cycles ended sooner only where they repeated exactly, or were very slow to integrate. Any others are marked as still changing if their deposit varied by over 5% plus 0.005 atoms a nm² in the last 30, unless they swing. A swing's mean can depend on the time steps. The metal and each calculated compound of the film's two elements can grow, with no barrier to nucleation or to mixing, though a bare metal atom reaches a compound only through its pure solid, and one atomic layer of the earlier film can react in each cycle, or in the whole of a reactant's run by itself. Many windows rest on that depth. Si or B that nothing takes up stays adsorbed, so its dose limits itself by assumption. Bare foreign adatoms that are under 1e-20 a site name no solid, unless the face also holds islands of them, or bare carbon chains. A gas whose solids weren't calculated is assumed to have another halide's vapour pressure: IrCl3 takes IrI3's. In rev-vdW-DF2 at 300 °C, 37 pairs of one metal's like chlorides, bromides and iodides, of which at least one was under 100 Pa, differed by a mean 0.8 powers of ten (6% of the free energy of vaporisation), and Mo's and Rh's fluorides by up to 4.", "crowding": "A fragment's binding weakens as in DFT's layers of it, or of one with the same two or more atoms other than H, and steeply beyond the densest, which a small cell can make too sharp for a large ligand. Any other, and NH3, is raised by the layer's spreading pressure times its van der Waals footprint, and if it's volatile by at most its binding. Any attraction in DFT's layers is left out, unless single atoms gather into islands. A gas with a calculated vapour pressure counts as volatile above 1e-4 Pa, a sharp switch that can itself start or stop the growth. Only this cycle's own layers lend their curves, so another cycle on this face may crowd the same fragment differently. A molecule that may lie on top of the layer takes almost no room, so one that evaporates slowly can pile up past a layer. A metal complex's saddle is raised as its reactants are, and any other by the mean of its two sides. There are no hydrogen bonds between unlike species, so NH3 and H2O are hindered too much. In 5678 of our rev-vdW-DF2 calculations of a fragment or a saddle in a layer of another, made after this rule was chosen, the mean rise was 0.52 eV, and 0.80 eV by this rule, whose mean error was 0.50 eV (77% of the rises' mean size). 40% of those layers were of O, CO, Cl or F, and 75% on pure metals. A full layer can jam, since a step's products need their whole size in it, which can give a false lack of growth. Growth can be very sensitive to those sizes: making one residue 7% smaller cut one cycle's a hundredfold, and giving fragments that differ only in H their own sizes, in place of one, moved some onsets by over 200 K, in several functionals alike. The model also assumes that H crowds only H, that bare metal atoms crowd only each other, that a co-reactant's own O, N, halogen, Si, B, Al or Zn species crowd only each other (but for O beside a halide or oxide precursor), and that all the rest crowd each other. In DFT's layers those groups do crowd each other. The assumption stands in for a real layer's defects and for reactions on top of it, so the groups' amounts can add up to more than a real face holds. One further run has a single group."}, "checks_against_measurements": ["This model missed our pass mark against published processes (70% of each outcome right, and temperatures within 50 K, better than guessing their median and 75% in order). So did an earlier version, whose cases guided its changes. It ran at its own doses, on flat faces, and is fitted to no case, but wasn't built blind to any. Growth counted, self-limited or not, at any temperature that the paper tried, unless one foreign solid stayed favoured. The figures are rev-vdW-DF2's. Its new cases are too few for a pass. Of 6 processes that grew the metal, it grew it in 3, but all of those are just old cases with one more dose. In 6 that grew an oxide or a nitride, it grew no metal, but nothing else either. For 7 precursors, its temperatures of decomposition were a mean 219 K from the published ones (42% of the absolute temperature; +162 K with its sign), or 120 K (23%; +40 K) if their carbon can become graphite, against 85 K for guessing their median. Many of the published ones are only upper bounds, and one is disputed. On the old cases, which are no test of the changes, it grew the metal in 19 of the 24 that did (RPBE in 4, and rev-vdW-DF2 in 2 if every adsorbate crowds every other), and wrongly in 3 of the 11 that didn't. It was off by 78 K (16%; +58 K) in 18 lowest reported temperatures of growth, against 47 K for guessing, and by 267 K (50%; +255 K) in 8 of decomposition, or 126 K (24%; +37 K) with graphite, against 86 K. Temperatures outside 50 to 650 °C count as those ends, and without graphite 9 of the 15 precursors didn't decompose below 650 °C. Most of the processes that grew the metal burn the ligands of Ru, Rh or Ir, and none confirms the model's growth from a chloride, or of a silicide or an aluminide.", "Against the tabulated enthalpies of 26 whole reactions of 12 precursors (halides, carbonyls and RuO₄), for each molecule of precursor, the mean absolute error was 1.57 eV (47% of the mean size) in rev-vdW-DF2, 1.59 (47%) in r²SCAN+rVV10, 1.94 (57%) in optB88-vdW and 1.76 (52%) in RPBE. Every one was too far uphill in every method, so the methods' spread doesn't show this error. VASP repeated three of them in all but RPBE, and was a further 0.05 to 0.36 eV uphill (2% to 13% of the error). In rev-vdW-DF2, 93 differences between them of over 0.3 eV (5.1 on average) were 15% off, and 95% had the right sign. So rev-vdW-DF2 missed our pass mark (0.5 eV and 15%). For 3 that burn two precursors' ligands, the mean absolute error was 5.53 eV (8.9% of the mean size) in rev-vdW-DF2, 4.46 (7.1%) in r²SCAN+rVV10, 5.67 (9.1%) in optB88-vdW and 4.88 (7.8%) in RPBE. So rev-vdW-DF2 missed our pass mark (the same).", "Against 15 barriers of small molecules on Ru, Rh, Ir and NiAl, derived from measurements (three are those of functionals that match molecular beams, one of them RPBE), the mean absolute error was 0.41 eV (46% of the mean size) in rev-vdW-DF2, 0.50 (55%) in r²SCAN+rVV10, 0.35 (39%) in optB88-vdW and 0.16 (18%) in RPBE. On average rev-vdW-DF2 put the 7 from the gas 0.56 eV (77%) too low, the 5 splittings on the surface 0.29 eV (31%) too low and the 3 recombinations 0.28 eV (22%) too high. In rev-vdW-DF2, 29 differences between them of over 0.2 eV (0.87 on average) were 58% off, and 86% had the right sign. So rev-vdW-DF2 missed our pass mark (0.2 eV and 25%, with differences under 50% off and 85% right in sign). RPBE met it. Trends between faces are barely tested. No measured case had a halogen, a precursor or a large ligand, or was on Mo or a silicide.", "Against 9 binding energies of H, O and small molecules on Ru, Rh and Ir, derived from measurements, the mean absolute error was 0.33 eV (29% of the mean size) in rev-vdW-DF2, 0.49 (43%) in r²SCAN+rVV10, 0.33 (29%) in optB88-vdW and 0.29 (25%) in RPBE. In rev-vdW-DF2, all of them were too strong. RPBE's error is mostly that of NH₃ and two alkanes, which it binds too weakly or not at all. In rev-vdW-DF2, 7 differences between them of over 0.2 eV (0.61 on average) were 25% off, and 100% had the right sign. So rev-vdW-DF2 missed our pass mark (0.2 eV and 25%, with differences under 50% off and 85% right in sign). Trends between faces are barely tested. No measured case had a halogen, a precursor or a large ligand, or was on Mo or a compound."], "this_network": {"fragments": 49, "steps": {"with a saddle": 50, "with no saddle on their lowest proposed path": 10, "with an estimated top": 7, "dropped, since a fragment of theirs falls apart by itself": 2, "left out for want of a value": 1}, "layers": 9, "left_out": ["IrF6* + H* → IrF5* + HF*"]}, "how_steps_are_given": "Each functional's list is the reaction energy and the barrier (electronic, in eV), and log10 of the rate constant per second at 200, 300 and 400 °C. All are for the bare face, and count from reactants that lie apart, so crowding changes them. A rate is the constant times each reactant's coverage, and a landing's is for one site at its dose's pressure. The bonds and the prefactor are rev-vdW-DF2's, and the prefactor goes with the electronic barrier at 300 °C. The lists of fastest steps rank only scissions, chosen transfers and desorption, and not additions or most other reverse steps, which may be faster.", "cycle": {"simulation": "rev-vdW-DF2's at 300 °C", "outcome": "self-limited growth, off the film's composition", "its last cycle's balance for each Ir atom, to two figures, without traces but with side reactions, which an endless supply of gas can make huge": "1.1 IrF6(g) + SiHCl3(g) + 2 H2(g) → Ir(s) + 0.068 IrF4(g) + SiF4(g) + 3.1 HCl(g) + 2 HF(g)", "route": "One closed route along that cycle's net flows, for one unit of Ir. Others run beside it, so its net reaction needn't be the balance.", "net": {"reaction": "IrF6(g) + 3/2 SiHCl3(g) + 3/2 H2(g) → Ir(s) + 3/2 SiF4(g) + 9/2 HCl(g)", "electronic energy, and free energy at 200, 300 and 400 °C with each gas at 1 bar, in eV": {"rev-vdW-DF2": [-10.09, -11.38, -11.65, -11.91], "r²SCAN+rVV10": [-10.4, -11.69, -11.96, -12.23], "optB88-vdW": [-9.88, -11.18, -11.44, -11.71], "RPBE": [-9.7, -10.99, -11.26, -11.52]}, "agreement": "The functionals agree on the sign at 300 °C, where they differ by up to 0.70 eV, or 6% of its mean size.", "by_other_methods": {"about": "Enthalpy at 298 K, partly from measurement. The gases and the solid's free atoms are in each method, in Gaussians, with rev-vdW-DF2's vibrations. The atoms condense by their elements' measured enthalpies of sublimation (CRC Handbook, 2000), and a compound forms from its elements in rev-vdW-DF2. It has no spin–orbit coupling, whose lowering of a heavy atom would put deposition further downhill. No rate or simulation uses it. Against the tabulated enthalpies of 12 reductions of gaseous halides and oxides by H₂, the mean absolute error was 0.46 eV (20% of the mean size) in ωB97M-V, 0.55 (23%) in ωB97M(2) and 0.35 (15%) in CCSD(T). So ωB97M-V missed our pass mark (0.5 eV and 15%). On the 26 reactions by which the slabs' methods were checked, the mean absolute error was 0.72 eV (21% of the mean size) in ωB97M-V, 0.85 (25%) in ωB97M(2) and 0.32 (9.4%) in CCSD(T). On the 3 that burn ligands, the mean absolute error was 1.68 eV (2.7% of the mean size) in ωB97M-V, 1.68 (2.7%) in ωB97M(2) and 0.32 (2.1%) in CCSD(T) (on the 1 that gave a value). No scored case had Rh or Ir.", "enthalpy_at_25_°C_eV": {"CCSD(T)": -12.53, "ωB97M-V": -11.88, "ωB97M(2)": -11.48}}}, "doses": [{"dose": "IrF6", "sum": "IrF6(g) → Ir(s) + 6 F*", "steps": [{"step": "IrF6(g) → IrF6*", "rev-vdW-DF2": [-4.36, 0.0, 3.7, 3.6, 3.6], "r²SCAN+rVV10": [-4.87, 0.0, 3.7, 3.6, 3.6], "optB88-vdW": [-4.59, 0.0, 3.7, 3.6, 3.6], "RPBE": [-3.42, 0.0, 3.7, 3.6, 3.6]}, {"step": "IrF6* → IrF5* + F*", "rev-vdW-DF2": [-2.66, 0.15, 11.0, 11.2, 11.4], "r²SCAN+rVV10": [-2.9, 0.21, 10.3, 10.7, 10.9], "optB88-vdW": [-2.6, 0.15, 10.9, 11.2, 11.4], "RPBE": [-2.27, 0.3, 9.3, 9.8, 10.2], "bonds_at_the_saddle": "Ir–F 2.05 Å", "log10_prefactor": 12.5}, {"step": "IrF5* → IrF4* + F*", "rev-vdW-DF2": [-1.96, 0.19, 11.0, 11.4, 11.6], "r²SCAN+rVV10": [-2.11, 0.17, 11.2, 11.6, 11.8], "optB88-vdW": [-1.98, 0.17, 11.3, 11.6, 11.8], "RPBE": [-1.95, 0.13, 11.7, 12.0, 12.1], "bonds_at_the_saddle": "Ir–F 2.60 Å", "log10_prefactor": 13.1}, {"step": "IrF4* → IrF3* + F*", "note": "Its lowest proposed path had no saddle. Any further barrier is the height of a pose on that path over the lowest one.", "rev-vdW-DF2": [-1.47, 0.0, 13.0, 13.1, 13.1], "r²SCAN+rVV10": [-1.49, 0.0, 13.0, 13.1, 13.1], "optB88-vdW": [-1.32, 0.0, 13.0, 13.1, 13.1], "RPBE": [-1.79, 0.0, 13.0, 13.1, 13.1], "log10_prefactor": 13.1}, {"step": "IrF3* → IrF2* + F*", "note": "In DFT further bonds parted beyond its top.", "rev-vdW-DF2": [-0.98, 0.13, 12.0, 12.2, 12.3], "r²SCAN+rVV10": [-0.96, 0.2, 11.1, 11.5, 11.8], "optB88-vdW": [-0.93, 0.12, 12.0, 12.2, 12.4], "RPBE": [-1.18, 0.1, 12.2, 12.4, 12.5], "bonds_at_the_saddle": "Ir–F 2.24 Å", "log10_prefactor": 13.3}, {"step": "IrF2* → IrF* + F*", "note": "Its lowest proposed path had no saddle. Any further barrier is the height of a pose on that path over the lowest one.", "rev-vdW-DF2": [-2.05, 0.0, 13.0, 13.1, 13.1], "r²SCAN+rVV10": [-1.99, 0.0, 13.0, 13.1, 13.1], "optB88-vdW": [-2.15, 0.0, 13.0, 13.1, 13.1], "RPBE": [-1.81, 0.0, 13.0, 13.1, 13.1], "log10_prefactor": 13.1}, {"step": "IrF* → Ir* + F*", "rev-vdW-DF2": [-1.06, 6.4, 7.3, 8.0], "r²SCAN+rVV10": [-1.17, 0.41, 7.6, 8.4, 8.9], "optB88-vdW": [-1.05, 0.51, 6.5, 7.5, 8.1], "RPBE": [-0.99, 0.46, 7.0, 7.9, 8.5], "bonds_at_the_saddle": "Ir–F 2.67 Å", "log10_prefactor": 12.0}, {"step": "Ir* → Ir(s)", "reaction_energy_eV": {"rev-vdW-DF2": -1.2, "r²SCAN+rVV10": -1.33, "optB88-vdW": -1.1, "RPBE": -1.08}}]}, {"dose": "SiHCl3", "sum": "3/2 SiHCl3(g) + 6 F* → 3/2 SiF4(g) + 3/2 HCl(g) + 3 Cl*", "steps": [{"step": "SiHCl3(g) → SiHCl3*", "times": "3/2", "rev-vdW-DF2": [-0.47, 0.0, 4.8, 4.8, 4.8], "r²SCAN+rVV10": [-0.54, 0.0, 4.8, 4.8, 4.8], "optB88-vdW": [-0.55, 0.0, 4.8, 4.8, 4.8], "RPBE": [0.25, 0.25, -1.2, -0.5, 0.0]}, {"step": "SiHCl3* → SiCl3* + H*", "times": "3/2", "rev-vdW-DF2": [-1.4, 0.04, 11.7, 11.7, 11.8], "r²SCAN+rVV10": [-1.67, 0.02, 11.9, 11.9, 11.9], "optB88-vdW": [-1.21, 0.09, 11.2, 11.3, 11.4], "RPBE": [-1.03, 0.15, 10.5, 10.8, 11.0], "bonds_at_the_saddle": "Si–H 1.56 Å", "log10_prefactor": 12.1}, {"step": "SiCl3* → SiCl2* + Cl*", "times": "3/2", "rev-vdW-DF2": [-0.67, 0.02, 12.5, 12.5, 12.6], "r²SCAN+rVV10": [-0.78, 0.03, 12.4, 12.4, 12.5], "optB88-vdW": [-0.65, 0.02, 12.5, 12.5, 12.5], "RPBE": [-0.75, 0.05, 12.1, 12.2, 12.3], "bonds_at_the_saddle": "Cl–Si 2.49 Å", "log10_prefactor": 12.7}, {"step": "SiCl2* + F* → SiCl2F*", "times": "3/2", "rev-vdW-DF2": [0.51, 0.82, 3.7, 5.2, 6.3], "r²SCAN+rVV10": [0.57, 0.89, 2.9, 4.5, 5.7], "optB88-vdW": [0.5, 0.82, 3.7, 5.2, 6.2], "RPBE": [0.56, 0.95, 2.3, 4.1, 5.3], "bonds_at_the_saddle": "F–Si 1.92 Å", "log10_prefactor": 12.4}, {"step": "SiCl2F* → SiClF* + Cl*", "times": "3/2", "rev-vdW-DF2": [-0.6, 0.01, 12.5, 12.6, 12.6], "r²SCAN+rVV10": [-0.68, 0.01, 12.6, 12.6, 12.6], "optB88-vdW": [-0.58, 0.02, 12.4, 12.4, 12.5], "RPBE": [-0.68, 0.04, 12.2, 12.3, 12.3], "bonds_at_the_saddle": "Si–Cl 2.43 Å", "log10_prefactor": 12.6}, {"step": "SiClF* + F* → SiClF2*", "times": "3/2", "rev-vdW-DF2": [0.44, 0.72, 4.8, 6.1, 7.1], "r²SCAN+rVV10": [0.47, 0.75, 4.5, 5.8, 6.8], "optB88-vdW": [0.43, 0.72, 4.7, 6.1, 7.0], "RPBE": [0.49, 0.84, 3.5, 5.1, 6.2], "bonds_at_the_saddle": "F–Si 1.93 Å", "log10_prefactor": 12.4}, {"step": "SiClF2* → SiF2* + Cl*", "times": "3/2", "rev-vdW-DF2": [-0.53, 0.04, 12.3, 12.4, 12.4], "r²SCAN+rVV10": [-0.6, 0.05, 12.2, 12.3, 12.4], "optB88-vdW": [-0.5, 0.06, 12.1, 12.2, 12.3], "RPBE": [-0.58, 0.09, 11.8, 11.9, 12.0], "bonds_at_the_saddle": "Si–Cl 2.45 Å", "log10_prefactor": 12.7}, {"step": "SiF2* + F* → SiF3*", "times": "3/2", "rev-vdW-DF2": [0.47, 0.65, 5.5, 6.7, 7.5], "r²SCAN+rVV10": [0.55, 0.71, 4.9, 6.2, 7.1], "optB88-vdW": [0.4, 0.65, 5.5, 6.7, 7.5], "RPBE": [0.51, 0.77, 4.2, 5.6, 6.6], "bonds_at_the_saddle": "Si–F 1.93 Å", "log10_prefactor": 12.4}, {"step": "SiF3* + F* → SiF4*", "times": "3/2", "rev-vdW-DF2": [1.31, 1.9, -7.5, -3.9, -1.5], "r²SCAN+rVV10": [1.52, 2.03, -8.9, -5.1, -2.5], "optB88-vdW": [1.25, 1.89, -7.4, -3.9, -1.4], "RPBE": [0.99, 1.91, -7.6, -4.0, -1.5], "bonds_at_the_saddle": "Si–F 1.70 Å", "log10_prefactor": 12.7}, {"step": "SiF4* → SiF4(g)", "times": "3/2", "rev-vdW-DF2": [0.24, 0.24, 12.8, 13.0, 13.1], "r²SCAN+rVV10": [0.33, 0.33, 11.8, 12.2, 12.5], "optB88-vdW": [0.31, 0.31, 12.0, 12.4, 12.6], "RPBE": [-0.1, 0.0, 13.0, 13.1, 13.1], "log10_prefactor": 15.1}, {"step": "Cl* + H* → HCl*", "times": "3/2", "rev-vdW-DF2": [1.39, 1.47, -1.6, 1.0, 2.8], "r²SCAN+rVV10": [1.67, 1.75, -4.6, -1.4, 0.7], "optB88-vdW": [1.33, 1.43, -1.2, 1.3, 3.1], "RPBE": [1.32, 1.55, -2.4, 0.3, 2.2], "bonds_at_the_saddle": "Cl–H 1.55 Å", "log10_prefactor": 13.9}, {"step": "HCl* → HCl(g)", "times": "3/2", "rev-vdW-DF2": [0.34, 0.34, 10.9, 11.4, 11.7], "r²SCAN+rVV10": [0.39, 0.39, 10.3, 10.9, 11.4], "optB88-vdW": [0.36, 0.36, 10.6, 11.2, 11.6], "RPBE": [0.0, 0.0, 13.0, 13.1, 13.1], "log10_prefactor": 14.4}]}, {"dose": "H2", "sum": "3/2 H2(g) + 3 Cl* → 3 HCl(g)", "steps": [{"step": "H2(g) → H2*", "times": "3/2", "rev-vdW-DF2": [-0.06, 0.0, 5.8, 5.7, 5.7], "r²SCAN+rVV10": [-0.07, 0.0, 5.8, 5.7, 5.7], "optB88-vdW": [-0.07, 0.0, 5.8, 5.7, 5.7], "RPBE": [0.02, 0.02, 5.8, 5.7, 5.7]}, {"step": "H2* → 2 H*", "times": "3/2", "rev-vdW-DF2": [-0.66, 0.42, 6.4, 7.2, 7.7], "r²SCAN+rVV10": [-0.99, 0.4, 6.6, 7.3, 7.8], "optB88-vdW": [-0.51, 0.43, 6.4, 7.1, 7.7], "RPBE": [-0.48, 0.53, 5.3, 6.2, 6.9], "bonds_at_the_saddle": "H–H 0.79 Å", "log10_prefactor": 10.9}, {"step": "Cl* + H* → HCl*", "times": "3", "values": "as above"}, {"step": "HCl* → HCl(g)", "times": "3", "values": "as above"}]}]}, "competing_reactions": {"fastest_steps_of_each_reactant_and_ligand": {"IrF6*": [{"step": "IrF6* → IrF5* + F*", "values": "as above"}, {"step": "IrF6* + SiCl3* → IrF5* + SiCl3F*", "note": "Its top isn't a converged saddle, but is held where a learned potential's was. In DFT further bonds parted beyond its top.", "rev-vdW-DF2": [-1.17, 0.21, 9.6, 10.0, 10.3], "r²SCAN+rVV10": [-1.23, 0.22, 9.5, 9.9, 10.2], "optB88-vdW": [-1.23, 0.14, 10.4, 10.7, 10.8], "RPBE": [-1.12, 0.59, 5.6, 6.7, 7.5], "log10_prefactor": 11.8}, {"step": "IrF6* + Si* → IrF5* + SiF*", "note": "Its top isn't a converged saddle, but is held where a learned potential's was. In DFT further bonds parted beyond its top.", "rev-vdW-DF2": [-2.47, 0.33, 9.2, 9.8, 10.2], "r²SCAN+rVV10": [-2.68, 0.45, 7.9, 8.7, 9.3], "optB88-vdW": [-2.41, 0.33, 9.2, 9.8, 10.2], "RPBE": [-2.14, 0.33, 9.1, 9.7, 10.2], "log10_prefactor": 12.7}, {"step": "IrF6* → IrF6(g)", "rev-vdW-DF2": [4.36, 4.36, -29.9, -22.0, -16.4], "r²SCAN+rVV10": [4.87, 4.87, -35.3, -26.4, -20.2], "optB88-vdW": [4.59, 4.59, -32.4, -24.0, -18.2], "RPBE": [3.42, 3.42, -19.9, -13.7, -9.4], "log10_prefactor": 16.4}], "SiHCl3*": [{"step": "SiHCl3* → SiHCl3(g)", "rev-vdW-DF2": [0.47, 0.47, 11.3, 12.0, 12.5], "r²SCAN+rVV10": [0.54, 0.54, 10.6, 11.4, 12.0], "optB88-vdW": [0.55, 0.55, 10.5, 11.4, 12.0], "RPBE": [-0.25, 0.0, 13.0, 13.1, 13.1], "log10_prefactor": 16.2}, {"step": "SiHCl3* → SiCl3* + H*", "values": "as above"}, {"step": "SiHCl3* → SiHCl2* + Cl*", "note": "Its top isn't a converged saddle, but is held where a learned potential's was.", "rev-vdW-DF2": [-1.78, 0.12, 10.8, 11.0, 11.2], "r²SCAN+rVV10": [-2.07, 0.1, 11.0, 11.2, 11.3], "optB88-vdW": [-1.59, 0.15, 10.4, 10.7, 10.9], "RPBE": [-1.5, 0.17, 10.3, 10.6, 10.8], "log10_prefactor": 12.1}], "H2*": [{"step": "H2* → H2(g)", "rev-vdW-DF2": [0.06, 0.06, 11.8, 11.7, 11.6], "r²SCAN+rVV10": [0.07, 0.07, 11.6, 11.6, 11.5], "optB88-vdW": [0.07, 0.07, 11.7, 11.6, 11.6], "RPBE": [-0.02, 0.0, 12.6, 12.4, 12.2], "log10_prefactor": 12.2}, {"step": "H2* → 2 H*", "values": "as above"}, {"step": "H2* + F* → HF* + H*", "rev-vdW-DF2": [1.0, 1.42, -5.0, -2.5, -0.8], "r²SCAN+rVV10": [0.97, 1.44, -5.2, -2.6, -0.9], "optB88-vdW": [1.13, 1.52, -6.1, -3.4, -1.5], "RPBE": [1.04, 1.54, -6.3, -3.6, -1.7], "bonds_at_the_saddle": "H–H 1.10 Å, H–F 1.16 Å", "log10_prefactor": 10.0}]}, "the_precursor_alone": {"about": "One dose and purge of the precursor on the clean face at 400 °C, in rev-vdW-DF2's simulation.", "gases_given_off_less_taken_up_per_nm2": {"SiF4(g)": 7.5, "IrF6(g)": -7.5, "IrF4(g)": 0.46, "IrF5(g)": 0.03}, "left_on_each_nm2": {"F*": 13}, "doubt": "For its gases to leave at 400 °C, the model's crowding has to weaken their binding: IrF4's by at least 2.0 eV. On a real face they may stay, or react in another way.", "one_of_its_routes": "IrF6(g) → Ir(s) + 6 F*", "steps": [{"step": "IrF6(g) → IrF6*", "values": "as above"}, {"step": "IrF6* → IrF5* + F*", "values": "as above"}, {"step": "IrF5* → IrF4* + F*", "values": "as above"}, {"step": "IrF4* → IrF3* + F*", "values": "as above"}, {"step": "IrF3* → IrF2* + F*", "values": "as above"}, {"step": "IrF2* → IrF* + F*", "values": "as above"}, {"step": "IrF* → Ir* + F*", "values": "as above"}, {"step": "Ir* → Ir(s)", "values": "as above"}]}, "by_thermodynamics": {"about": "Each reactant's most favourable overall reaction by itself or with the film, whatever its rate, among the calculated solids and this network's gases, by rev-vdW-DF2's free energy at 300 °C.", "IrF6": {"reaction": "11/4 IrSi(s) + IrF6(g) → 5/4 Ir3Si(s) + 3/2 SiF4(g)", "electronic energy, and free energy at 200, 300 and 400 °C with each gas at 1 bar, in eV": {"rev-vdW-DF2": [-11.57, -11.83, -11.89, -11.94], "r²SCAN+rVV10": [-11.94, -12.2, -12.26, -12.31], "optB88-vdW": [-11.6, -11.85, -11.91, -11.96], "RPBE": [-11.08, -11.34, -11.39, -11.45]}, "agreement": "The functionals agree on the sign at 300 °C, where they differ by up to 0.87 eV, or 7% of its mean size."}, "SiHCl3": {"reaction": "IrSi(s) + SiHCl3(g) → 1/4 Ir4Si5(s) + 3/4 SiCl4(g) + 1/2 H2(g)", "electronic energy, and free energy at 200, 300 and 400 °C with each gas at 1 bar, in eV": {"rev-vdW-DF2": [-0.13, -0.17, -0.18, -0.18], "r²SCAN+rVV10": [-0.14, -0.19, -0.2, -0.2], "optB88-vdW": [-0.1, -0.14, -0.15, -0.16], "RPBE": [-0.05, -0.1, -0.1, -0.11]}, "agreement": "The functionals agree on the sign at 300 °C, where they differ by up to 0.10 eV, or 63% of its mean size."}, "H2": "none"}, "decomposition_in_the_gas": {"method": "Single points in Gaussian bases in our DFT code, on PBE0-D3(BJ) structures, for the single steps that a search with the learned potential OrbMol-v2 found likeliest. Saddles have transition-state theory's rates, and bonds that break without one a ceiling, from rejoining at every collision. The rates are for 10 Pa of the vapour in 100 Pa of N2, and are forward ones alone, so less is lost where the products rejoin. Surfaces, chains and routes of several steps aren't counted, and can be far faster. Against 5 measured rates of silanes' and aluminium alkyls' eliminations at high pressure, the rates were off by a mean factor of 18.1 in ωB97M-V, 19.8 in PBE0-D3(BJ) and 86.0 in r²SCAN-D4. As free-energy barriers, in ωB97M-V, 8 differences between them of over 0.2 eV (0.68 on average) were 29% off, and 100% had the right sign. So ωB97M-V missed our pass mark (tenfold, with differences under 50% off and 85% right in sign). No transition metal's rate was checked, nor the slowing at low pressure. These rates aren't in the simulation.", "IrF6": {"fastest_at_400_°C": "IrF6 → IrF5 + F", "log10 of a ceiling on the calculated channels' forward rate per second at 200, 300 and 400 °C": {"ωB97M-V": [-12.5, -7.4, -4.0], "PBE0-D3(BJ)": [-14.9, -9.2, -5.4], "r²SCAN-D4": [-21.1, -14.2, -9.4], "ωB97M(2)": [-13.8, -8.3, -4.7], "CCSD(T)": [-13.4, -8.0, -4.5]}}, "SiHCl3": {"fastest_at_400_°C": "SiHCl3 → SiCl2 + HCl", "log10 of the calculated channels' forward rate per second at 200, 300 and 400 °C": {"ωB97M-V": [-18.0, -12.5, -8.6], "PBE0-D3(BJ)": [-16.2, -11.0, -7.4], "r²SCAN-D4": [-15.6, -10.5, -7.0], "ωB97M(2)": [-18.8, -13.1, -9.2], "CCSD(T)": [-18.4, -12.8, -8.9]}}, "H2": {"fastest_at_400_°C": "H2 → 2 H", "log10 of a ceiling on the calculated channels' forward rate per second at 200, 300 and 400 °C": {"ωB97M-V": [-39.8, -31.6, -25.8], "PBE0-D3(BJ)": [-38.0, -30.1, -24.5], "r²SCAN-D4": [-39.4, -31.3, -25.6], "ωB97M(2)": [-39.8, -31.6, -25.8], "CCSD(T)": [-40.2, -31.9, -26.1]}}}}, "simulated_growth": {"about": "Simulated every 25 °C. Growth is the metal's atoms a nm² in the last cycle, and counts from 0.15. It's unlimited, as in chemical vapour deposition, if it's over 30 or if a dose of the precursor by itself still deposits over a quarter as much after 200 to 1,900 s of it, on the shared steps, which lack any traps or routes that this cycle's add. That deposit may then still be changing, by tenfold or more. What one reactant deposits otherwise is named at about that share, and etching is a net loss of the metal. Such rates assume an endless supply of gas. Self-limited growth needn't be saturated, since the cycle may clear the residues that stop a reactant by itself. A window is where growth is self-limited, the metal's share of the deposit is within 9 at.% of the film's, the precursor doesn't go on depositing with its residues, and no foreign solid is named. One is named only if it's favoured at the end of every dose (in unlimited growth, of the precursor's), among the elements and the incomplete set of compounds, nearly all binary, that were calculated. The face also has to hold over one atom a nm² of each of its foreign elements, even if only in whole ligands, so a solid may be favoured within a window too. Of several, the one that gains most for each of its atoms is named, though another may be more stable. All four functionals put every checked deposition from a halide, a carbonyl or RuO4 too far uphill, by about half of its enthalpy's mean size, so a lack of growth, or etching, may be false even where they agree.", "doubt": "Near or below the simulated amounts of F*, DFT's layers rebuild the face or react, so their saturation is unsure, and a real face may go on reacting.", "rev-vdW-DF2": {"outcomes": {"50 to 150 °C": "no growth of IrSi", "175 to 650 °C": "self-limited growth, off the film's composition"}, "°C": [100, 150, 200, 250, 300, 350, 400], "Ir in a cycle": [0, 0.025, 1.0, 1.3, 1.3, 1.4, 1.4], "Si in a cycle": [0, 0, 0, 0, 0, 0.014, 0.0067], "Ir from the precursor alone": [0, 0, 0, 0, 0, 0, 0], "at_150_°C_where_the_cycles_give_no_growth": {"left_on_each_nm2": {"F*": 12, "H*": 9.6, "Cl*": 5.1}, "most_limiting_step": "IrF2* + H* → IrF* + HF*, in the dose and purge of IrF6. Its barrier on the bare face is 0.10 eV. Made ten times faster both ways, it raises the growth a few cycles later from 0.025 to 1.3, the most of 18 tried that pile up no residue. Over the last 20 of 200 more cycles the mean growth is 1.3 with that haste, and 0.025 without."}}, "r²SCAN+rVV10": {"outcomes": {"50 to 200 °C": "no growth of IrSi", "225 to 650 °C": "self-limited growth, off the film's composition"}, "°C": [100, 150, 200, 250, 300, 350, 400], "Ir in a cycle": [0, 0, 0, 0.68, 1.3, 1.3, 1.5], "Si in a cycle": [0, 0, 0, 0, 0, 0, 0.041], "Ir from the precursor alone": [0, 0, 0, 0, 0, 0, 0], "at_200_°C_where_the_cycles_give_no_growth": {"left_on_each_nm2": {"F*": 12, "H*": 10, "Cl*": 5.1}, "most_limiting_step": "F* + H* → HF*, in the dose and purge of IrF6. Its barrier on the bare face is 2.06 eV. Made ten times faster both ways, it raises the growth a few cycles later from 0.0036 to 0.35, the most of 20 tried that pile up no residue. Over the last 20 of 200 more cycles the mean growth is 0.35 with that haste, and 0.0036 without."}}, "optB88-vdW": {"outcomes": {"50 to 200 °C": "no growth of IrSi", "225 to 650 °C": "self-limited growth, off the film's composition"}, "°C": [100, 150, 200, 250, 300, 350, 400], "Ir in a cycle": [0, 0, 0.079, 0.82, 1.3, 1.3, 1.3], "Si in a cycle": [0, 0, 0, 0, 0, 0, 0], "Ir from the precursor alone": [0, 0, 0, 0, 0, 0, 0], "where_the_film_loses_almost_only_Si,_which_can't_last": "125 °C", "at_200_°C_where_the_cycles_give_no_growth": {"left_on_each_nm2": {"F*": 12, "Cl*": 5.0, "H*": 0.72}, "most_limiting_step": "F* + H* → HF*, in the dose and purge of IrF6. Its barrier on the bare face is 1.86 eV. Made ten times faster both ways, it raises the growth a few cycles later from 0.079 to 0.64, the most of 18 tried that pile up no residue. Over the last 20 of 200 more cycles the mean growth is 0.64 with that haste, and 0.079 without."}}, "RPBE": {"outcomes": {"50 to 150 °C": "no growth of IrSi", "175 to 650 °C": "self-limited growth, off the film's composition"}, "°C": [100, 150, 200, 250, 300, 350, 400], "Ir in a cycle": [0, 0.11, 1.1, 1.3, 1.3, 1.2, 1.2], "Si in a cycle": [0, 0, 0, 0, 0, 0, 0], "Ir from the precursor alone": [0, 0, 0, 0, 0, 0, 0], "at_150_°C_where_the_cycles_give_no_growth": {"left_on_each_nm2": {"F*": 12, "Cl*": 2.3, "H*": 0.68}, "most_limiting_step": "H2* → 2 H*, in the dose and purge of H2. Its barrier on the bare face is 0.53 eV. Made ten times faster both ways, it raises the growth a few cycles later from 0.11 to 0.65, the most of 8 tried that pile up no residue. Over the last 20 of 200 more cycles the mean growth is 0.65 with that haste, and 0.11 without."}}, "rev-vdW-DF2, if every adsorbate crowds every other": {"50 to 500 °C": "no growth of IrSi", "525 to 650 °C": "self-limited growth, off the film's composition"}, "rev-vdW-DF2, if a metal atom can join or leave the film with one halogen, as at a kink": {"50 to 150 °C": "no growth of IrSi", "175 to 650 °C": "self-limited growth, off the film's composition"}}, "one_simulated_cycle": {"about": "Cycle 15 of rev-vdW-DF2's simulation at 300 °C, on each nm². Only the largest amounts are given.", "doses": [{"dose": "IrF6", "gases_given_off_less_taken_up": {"IrF6(g)": -1.4, "IrF4(g)": 0.087, "HF(g)": 0.017, "IrF5(g)": 0.0053}, "left_after_its_purge": {"F*": 13, "Cl*": 1.8}, "change_in_solids": {"Ir(s)": 1.3}}, {"dose": "SiHCl3", "gases_given_off_less_taken_up": {"SiHCl3(g)": -1.3, "SiF4(g)": 1.3, "HF(g)": 0.51, "HCl(g)": 0.41, "H2(g)": 0.2}, "left_after_its_purge": {"F*": 7.1, "Cl*": 5.4}, "change_in_solids": {}}, {"dose": "H2", "gases_given_off_less_taken_up": {"HCl(g)": 3.6, "H2(g)": -2.8, "HF(g)": 2.0}, "left_after_its_purge": {"F*": 5.1, "Cl*": 1.8}, "change_in_solids": {}}]}, "simulated_window_up_to_400_°C": {"rev-vdW-DF2": "none", "r²SCAN+rVV10": "none", "optB88-vdW": "none", "RPBE": "none", "agreement": "No functional has one.", "rev-vdW-DF2, if every adsorbate crowds every other": "none", "rev-vdW-DF2, if the steps whose tops weren't found have no barrier": "none", "rev-vdW-DF2, if a metal atom can join or leave the film with one halogen, as at a kink": "none", "self-limited growth, without the window's other conditions": {"rev-vdW-DF2": "175 to 400 °C", "r²SCAN+rVV10": "225 to 400 °C", "optB88-vdW": "225 to 400 °C", "RPBE": "175 to 400 °C"}}}